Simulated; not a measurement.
{"formula": "CsAuCl3", "space_group": "I4/mmm", "property": "relaxed structure and ground state", "method": {"name": "AM05", "program": "VASP 6.6.1", "in_general": "The crystal is relaxed with density functional theory in VASP, a plane-wave PAW code, using AM05, a GGA functional, with spin. DFT starts from a learned potential's guess (PET-MAD or PET-OMat) where that lies near the starting structure, and from the starting structure too where the guess goes far. A few collinear magnetic orders are tried wherever a moment survives, and the relaxation keeps the starting symmetry unless such an order lowers it. All this is at 0 K, for perfectly ordered crystals, without zero-point energy, spin–orbit coupling, a Hubbard U or long-range dispersion forces. VASP gives the energies, forces and stresses, and our own optimiser moves the atoms and the cell, with the stress corrected for the finite cutoff."}, "structure": {"cell": {"a": 7.513, "c": 11.16}, "sites": [["Cs", "4d", 0, 0.5, 0.25], ["Au", "2a", 0, 0, 0], ["Au", "2b", 0, 0, 0.5], ["Cl", "4e", 0, 0, 0.2045], ["Cl", "8h", 0.2814, 0.2814, 0]], "relaxed_in": "AM05", "starting_structure": "a measured one from the Crystallography Open Database", "before_relaxation": {"space_group": "I4/mmm", "cell": {"a": 7.49, "c": 10.87}, "sites": [["Cs", "4d", 0, 0.5, 0.25], ["Au", "2a", 0, 0, 0], ["Au", "2b", 0, 0, 0.5], ["Cl", "4e", 0, 0, 0.212], ["Cl", "8h", 0.272, 0.272, 0]]}}, "values": {"volume_Å3_per_atom": 31.49, "density_g_per_cm3": 4.6, "band_gap_eV": 0.93, "least_direct_gap_eV": 0.95, "magnetic_order": "none"}, "measured": ["Measured at an unlisted temperature: a = 7.490 Å and c = 10.870 Å (Elliott and Pauling, Journal of the American Chemical Society, 1938; COD 1010201). Cells that old were often given in kX units, and so may be 0.2% too short. The relaxed volume is 3.3% larger. In the measured cell, the relaxed fractional coordinates put every atom within 0.10 Å of its measured place."], "notes_on_the_results": {"notes": ["Relaxed CsAuCl₃: space group I4/mmm, 10 atoms in the primitive cell, 31.49 Å³ per atom, 4.60 g/cm³", "Neighbours: Cs has 12 Cl (4 at 3.79 and 8 at 3.87 Å) [distorted CsCl₁₂ cuboctahedron]. Au1 has 6 Cl (2 at 2.28 and 4 at 2.99 Å, the nearest two 180° apart). Au2 has 4 Cl at 2.32 Å [AuCl₄ square]. Cl1 has 1 Au at 2.28 Å and 4 Cs at 3.79 Å. Cl2 has 2 Au at 2.32 and 2.99 Å (180° apart) and 4 Cs at 3.87 Å.", "Elemental Cl couldn't be calculated in AM05, so there is no formation energy.", "Magnetism: no moments survive from a start with parallel spins.", "Band gap (AM05): 0.93 eV, indirect, from a point near k = (0.43, 0, 0) to a point near k = (0.5, 0, 0). At their nearest, the two edges' k-points lie 0.06 Å⁻¹ apart. The least direct gap is 0.95 eV, at a point near k = (0.47, 0, 0). Here k is in the reciprocal axes of the conventional cell."]}, "run_times": {"this_calculation": ["VASP, AM05 single point, 2 runs (10 atoms): 39 s (75 k-points) and 45 s (16 k-points, spin-polarised, light settings) on 16 vCPUs (AMD EPYC).", "The learned potential PET-OMat, finite-difference Hessian to precondition DFT's relaxation (10 atoms): 12 s on 4 vCPUs (Intel Xeon).", "VASP, AM05 relaxation (10 atoms, 75 k-points, 4 steps): 3.2 min on 16 vCPUs (Intel Xeon).", "VASP, AM05 single point with band energies (10 atoms, 3×3×3 k-mesh, bands at 95 k-points): 2.3 min on 16 vCPUs (AMD EPYC).", "Together these used 1.8 vCPU-hours."]}}